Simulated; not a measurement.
{"formula": "LiCo2O4", "space_group": "P2/m", "property": "effective masses", "method": {"name": "r²SCAN+U without spin–orbit coupling or phonons, as the bare bands' conductivity masses, averaged over each edge's carriers at 300 K", "program": "The DFT code and BoltzTraP2 26.3.1"}, "notes": ["A carrier's mass is the harmonic mean over directions.", "The distance to the next band is the least at one k-point, among the states within 0.1 eV of the edge.", "The moments are held in their order, which a real crystal may have lost at 300 K. Another order, even of nearly the same energy, can halve or double a heavy mass.", "These masses can depend strongly on the U, and with the same U two codes differed by a quarter in one of our tests. Real carriers in such a crystal may hop as small polarons, which are left out.", "The remaining notes are on the crystal's structure and ground state.", "A real form can lie above another if it is made at high pressure or temperature. DFT can also misrank two forms, as r²SCAN puts rutile above anatase, and hcp Co above bcc.", "In our tests on oxides, the gap in r²SCAN with a U missed measured ones by 0.5 eV on average, and was about as often too wide as too narrow.", "r²SCAN+U can choose the wrong magnetic order, or give one to a crystal that really has none."], "caution": "Some of these results are doubtful; see the notes after them.", "structure": {"cell": {"a": 4.829, "b": 2.809, "c": 5.091, "beta": 109.9}, "sites": [["Li", "1a", 0, 0, 0], ["Co", "1f", 0, 0.5, 0.5], ["Co", "1g", 0.5, 0, 0.5], ["O", "2m", 0.2321, 0, 0.7015], ["O", "2n", 0.2515, 0.5, 0.2922]], "relaxed_in": "r²SCAN+U (U = 2.3 eV on Co)", "starting_structure": "a calculated one from the Materials Project"}, "values": {"electron_mass_mₑ": 4.2, "electron_masses_by_direction_mₑ": {"along b": 2.1, "at 13° from a": 5.3, "at 13° from the normal to the ab plane": 19}, "electron_density_of_states_mass_mₑ": 4.7, "effective_density_of_conduction_states_at_300_K_per_cm3": 2.6e+20, "distance_to_the_next_conduction_band_of_its_spin_eV": 0.53, "hole_mass_mₑ": 2.2, "hole_masses_by_direction_mₑ": {"at 11° from [10−1]": 1.4, "at 8° from [101]": 2.5, "along b": 3.5}, "hole_density_of_states_mass_mₑ": 2.2, "effective_density_of_valence_states_at_300_K_per_cm3": 8.2e+19, "distance_to_the_next_valence_band_of_its_spin_eV": 0.3}, "ground_state": {"method": "r²SCAN+U", "program": "dft", "energy_above_hull_meV_per_atom": 49, "magnetic_order": "antiferromagnetic"}, "notes_on_the_results": {"notes": ["The gap of these bands, 1.41 eV, is well under HSE06's, 2.40, but HSE06 can overstate the gaps of such compounds, so either may be the nearer.", "The magnetic cell is twice as large as the crystal's primitive cell. That folds the bands, so the next band can be the same one, brought from another wavevector.", "The remaining notes are on the crystal's structure and ground state.", "Another structure of this formula, one from the Materials Project in space group I4_1/amd, lies 42 meV per atom below the crystal."], "on_the_method": {"known_error": "We have no test on magnets or on bands as narrow as its electrons', whose masses depend strongly on the functional and the U, and whose real carriers often hop as small polarons."}}, "run_times": {"this_property": ["r²SCAN+U single point with band energies, 5 runs (14 atoms, 320 k-points, spin-polarised): from 18 s (bands at 73 k-points) to 45 s (bands at 294 k-points) on 16 vCPUs (AMD EPYC), summing to 2.5 min.", "BoltzTraP2, band interpolation and Boltzmann transport (14 atoms, 10 bands, 440 irreducible k-points): 9 s on 4 vCPUs (AMD EPYC).", "Together these used 41 vCPU-minutes."]}}